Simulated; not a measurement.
{"formula": "Na4InRh3O8", "space_group": "R-3m", "property": "band gap", "method": {"name": "HSE06, without phonons or spin–orbit coupling, but for the values that name the coupling", "program": "dft", "known_error": "In our tests on 13 compounds of Ru, Rh or Os without moments, to which it gave under 2.3 eV, HSE06's gap was always wider than the measured one, by 0.35 eV on average."}, "notes": ["Whether the gap is direct is left open, since the calculated cell is nearly 4 copies of a smaller one, whose bands it folds together.", "If this gap lies between the filled and the empty d levels of Rh, excitations within that shell can absorb light far below it."], "values": {"band_gap_eV": 3.18, "gap_type": null, "least_direct_gap_eV": null, "band_gap_with_spin_orbit_eV": 3.19}, "structure": {"cell": {"a": 6.278, "c": 15.659}, "sites": [["Na", "3a", 0, 0, 0], ["Na", "9e", 0.5, 0, 0], ["In", "3b", 0, 0, 0.5], ["Rh", "9d", 0.5, 0, 0.5], ["O", "6c", 0, 0, 0.2319], ["O", "18h", 0.1608, 0.8392, 0.0972]], "relaxed_in": "r²SCAN", "starting_structure": "a calculated one from the Alexandria database"}, "ground_state": {"method": "r²SCAN", "program": "dft", "energy_above_hull_meV_per_atom": 15, "band_gap_eV": 1.69, "magnetic_order": "none"}, "notes_on_the_results": {"notes": ["The gap with spin–orbit coupling is HSE06's, plus the 0.01 eV that the coupling adds to the gap in r²SCAN on this structure."]}, "run_times": {"this_property": ["HSE06 single point (16 atoms, 4×4×4 k-mesh): 24 s on 16 vCPUs (Intel Xeon).", "r²SCAN+SOC single point with band energies (16 atoms, 4×4×4 k-mesh, with a search for the band edges over many further k-points): 11 s on 16 vCPUs (Intel Xeon).", "Together these used 9.3 vCPU-minutes.", "Of these, the runs added for a study of the band edges with spin–orbit coupling (methods run: r²SCAN+SOC) used 2.9 vCPU-minutes.", "A calculation may also rest on runs that weren't added for it."]}}